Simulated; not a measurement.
{"formula": "BaBeSiO4", "space_group": "Cm", "property": "Seebeck coefficient against doping and temperature", "of": {"carriers": "holes"}, "method": {"name": "Boltzmann equation at a constant relaxation time, on HSE06's bands with spin–orbit coupling, as our own script fitted them to its levels and r²SCAN's", "program": "The DFT code and BoltzTraP2 26.3.1", "known_error": "In our only tests with gaps over 1 eV in r²SCAN, on three oxides and TiCoSb, whose gaps reach 2.2 eV, it fell short of all 14 measured coefficients, typically by a third."}, "notes": ["BoltzTraP2 interpolated the bands from 293 k-points that symmetry leaves distinct, and misses further points near the edges by about 1 meV.", "Each mass is that of one parabolic band with as many holes and the same conductivity or Seebeck coefficient.", "The values without an axis are for grains of all orientations side by side. In so low a symmetry the axes are the conductivity's principal ones, which are found anew at each doping and temperature.", "While one sign of carrier conducts, the coefficient depends on how the relaxation time changes with energy, and not on its length. The second set of values has scattering in proportion to the density of states, which in doped crystals missed measurements by more, nearly always falling short, and sometimes had the wrong sign.", "Doping only moves the Fermi level in the static crystal's bands, which is crude at 10²¹ per cm³. Phonon drag and polarons are left out, and whether the crystal can be so doped or so heated isn't calculated.", "The remaining notes are on the crystal's structure and ground state.", "A real form can lie above another if it is made at high pressure or temperature. DFT can also misrank two forms, as r²SCAN puts rutile above anatase, and hcp Co above bcc.", "The gap in r²SCAN is typically 20 to 30% too narrow, by our tests."], "caution": "Some of these results are doubtful; see the notes after them.", "structure": {"cell": {"a": 8.804, "b": 5.241, "c": 5.024, "beta": 124.39}, "sites": [["Ba", "2a", 0, 0, 0], ["Be", "2a", 0.2711, 0, 0.7694], ["Si", "2a", 0.5198, 0, 0.5183], ["O", "2a", 0.3432, 0, 0.1457], ["O", "2a", 0.452, 0, 0.7595], ["O", "4b", 0.1458, 0.2491, 0.5878]], "relaxed_in": "r²SCAN", "starting_structure": "a calculated one from the Materials Project"}, "values": {"net_doping_per_cm3": [1e+18, 1e+19, 1e+20, 1e+21], "seebeck_coefficient_microvolt_per_K": {"300 K": [677, 479, 285, 115], "600 K": [761, 563, 366, 175], "900 K": [803, 604, 406, 211]}, "seebeck_coefficient_with_scattering_by_density_of_states_microvolt_per_K": {"300 K": [608, 410, 222, 82], "600 K": [712, 514, 318, 139], "900 K": [761, 562, 365, 173]}, "seebeck_coefficient_by_axis_microvolt_per_K": {"best conducting": {"300 K": [677, 479, 285, 112], "600 K": [757, 559, 361, 169], "900 K": [794, 595, 397, 200]}, "second": {"300 K": [663, 465, 271, 105], "600 K": [752, 554, 357, 173], "900 K": [805, 607, 409, 219]}, "third": {"300 K": [773, 575, 380, 174], "600 K": [830, 631, 432, 223], "900 K": [856, 657, 458, 255]}}, "conductivity_over_relaxation_time_1e18_per_ohm_m_s": {"300 K": [0.015, 0.15, 1.5, 13], "600 K": [0.013, 0.13, 1.3, 12], "900 K": [0.011, 0.11, 1.1, 10]}, "conductivity_over_relaxation_time_by_axis_1e18_per_ohm_m_s": {"best conducting": {"300 K": [0.03, 0.3, 2.9, 27], "600 K": [0.025, 0.25, 2.5, 23], "900 K": [0.021, 0.21, 2.1, 20]}, "second": {"300 K": [0.013, 0.13, 1.3, 10], "600 K": [0.01, 0.1, 0.99, 9.1], "900 K": [0.0085, 0.085, 0.85, 8.0]}, "third": {"300 K": [0.0017, 0.017, 0.18, 2.7], "600 K": [0.0029, 0.029, 0.3, 3.3], "900 K": [0.0034, 0.034, 0.34, 3.5]}}, "fermi_level_below_the_valence_band_top_eV": {"300 K": [-0.14, -0.08, -0.01, 0.08], "600 K": [-0.33, -0.21, -0.09, 0.05], "900 K": [-0.55, -0.37, -0.19, 0.0]}, "conductivity_mass_in_electron_masses": {"300 K": [1.9, 1.9, 1.9, 2.1], "600 K": [2.2, 2.2, 2.2, 2.4], "900 K": [2.6, 2.6, 2.6, 2.7]}, "seebeck_mass_in_electron_masses": {"300 K": [4.1, 4.2, 4.2, 4.3], "600 K": [4.0, 4.0, 4.0, 3.8], "900 K": [3.7, 3.7, 3.6, 3.5]}, "highest_power_factor_over_relaxation_time_1e10_W_per_m_K2_s": {"300 K": 18, "600 K": 36, "900 K": 46}, "doping_at_that_power_factor_per_cm3": {"300 K": 6e+20, "600 K": 1e+21, "900 K": 1e+21}, "seebeck_coefficient_at_that_power_factor_microvolt_per_K": {"300 K": 145, "600 K": 175, "900 K": 211}, "gap_of_these_bands_eV": 6.32}, "ground_state": {"method": "r²SCAN", "program": "dft", "energy_above_hull_meV_per_atom": 8, "magnetic_order": "none"}, "notes_on_the_results": {"notes": ["The bands are r²SCAN's, corrected by a fit to HSE06's own levels at 69 k-points. Near the edges the fit misses a point that is left out of it by about 1 meV, on average.", "The bands have a gap of 6.32 eV, against a gap of 5.22 eV in r²SCAN with spin–orbit coupling.", "Within 0.3 eV of their top, the valence bands have maxima at the zone-boundary point k = (0, 0, 0.5) (one valley) and at Γ (one valley, 0.10 eV lower). Here k is in the reciprocal axes of the conventional cell. Valleys with a barrier of under 15 meV between them count as one.", "The highest power factor is sought among the dopings of 10¹⁷ to 10²¹ per cm³ that give the coefficient the carriers' own sign, and leave the Fermi level within 0.5 eV of the gap. At 600 and 900 K it is still rising at one of those limits.", "The remaining notes are on the crystal's structure and ground state.", "The crystal lies 8 meV per atom above another structure of this formula, one from our own calculations in space group P6_3."]}, "run_times": {"this_property": ["r²SCAN+SOC single point with band energies, 4 runs (7 atoms, 105 k-points): from 8 s (bands at 33 k-points) to 14 s (bands at 164 k-points) on 16 vCPUs (AMD EPYC), summing to 42 s.", "r²SCAN+SOC single point with band energies, 2 runs (7 atoms, 105 k-points): 11 s (bands at 7 k-points) and 13 s (bands at 9 k-points) on 4 vCPUs (AMD EPYC).", "Gaussian-process model of a hybrid's correction to the bands, 3 runs: 2 s each on 4 vCPUs (AMD EPYC), summing to 6 s.", "HSE06+SOC single point with band energies, 2 runs (7 atoms, 60 k-points, light settings): 36 s (bands at 20 k-points) and 41 s (bands at 28 k-points) on 16 vCPUs (AMD EPYC).", "BoltzTraP2, band interpolation and Boltzmann transport (7 atoms, 8 bands, 293 irreducible k-points): 10 s on 4 vCPUs (AMD EPYC).", "BoltzTraP2, band interpolation and search for valleys (7 atoms, 8 bands, 293 irreducible k-points): 5 s on 4 vCPUs (AMD EPYC).", "Together these used 35 vCPU-minutes."]}}